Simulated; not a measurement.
{"formula": "PuTiCl6", "space_group": "C2/m", "property": "effective masses", "method": {"name": "r²SCAN+U+rVV10 without spin–orbit coupling or phonons, as the bare bands' conductivity masses, averaged over each edge's carriers at 300 K", "program": "The DFT code and BoltzTraP2 26.3.1"}, "notes": ["A carrier's mass is the harmonic mean over directions.", "The distance to the next band is the least at one k-point, among the states within 0.1 eV of the edge.", "A density-of-states mass is that of one band with both spins which would hold as many carriers.", "The moments are held in their order, which a real crystal may have lost at 300 K. Another order, even of nearly the same energy, can halve or double a heavy mass.", "Values are capped at 50 mₑ. A heavier mass is only rough, and the interpolation's noise can make it far too light.", "These masses can depend strongly on the U, and with the same U two codes differed by a quarter in one of our tests. Real carriers in such a crystal may hop as small polarons, which are left out.", "In reality an actinide's 5f bands are much changed by spin–orbit coupling and by correlation, which are left out, so the figures for any edge that is made of them are only a rough guide.", "Coordinates of k are in the reciprocal axes of the conventional cell.", "The remaining notes are on the crystal's structure and ground state.", "A partly filled 5f shell has several states in r²SCAN, and a calculation can end in one that is up to 0.1 eV per atom above the lowest, with another gap and another ranking of the magnetic orders.", "r²SCAN puts the filled 5f levels of plutonium too high and the empty ones too low, so the real gap may be much wider than r²SCAN's, as it was by 1.5 to 2 eV in our tests of three dioxides.", "With spin–orbit coupling a gap in r²SCAN+U+rVV10 is usually too narrow, so it needn't be nearer the real one than the gap without.", "r²SCAN+U+rVV10 can choose the wrong magnetic order, or give one to a crystal that really has none."], "caution": "Some of these results are doubtful; see the notes after them.", "structure": {"cell": {"a": 6.465, "b": 10.733, "c": 6.353, "beta": 106.43}, "sites": [["Pu", "2a", 0, 0, 0], ["Ti", "2d", 0, 0.5, 0.5], ["Cl", "4i", 0.2527, 0, 0.7206], ["Cl", "8j", 0.215, 0.3396, 0.7388]], "relaxed_in": "r²SCAN+U+rVV10 (U = 1.4 eV on Ti)", "starting_structure": "a calculated one from the Alexandria database"}, "values": {"electron_mass_mₑ": 4.5, "electron_masses_by_direction_mₑ": {"at 12° from [10−1]": 1.9, "at 13° from [101]": 11, "along b": 18}, "electron_mass_within_layers_mₑ": 3.3, "electron_density_of_states_mass_mₑ": 3.6, "effective_density_of_conduction_states_at_300_K_per_cm3": 1.7e+20, "conduction_bottom_at": "zone-boundary point k = (0, 1, 0.5)", "distance_to_the_next_conduction_band_of_its_spin_eV": 0.07, "distance_to_the_conduction_bottom_of_the_other_spin_eV": 0.85, "hole_mass_mₑ": "over 50", "hole_masses_by_direction_mₑ": {"at 3° from [10−1]": 25, "at 2° from [101]": "over 50", "along b": "over 50"}, "hole_mass_within_layers_mₑ": 45, "hole_density_of_states_mass_mₑ": 16, "effective_density_of_valence_states_at_300_K_per_cm3": 1.6e+21, "valence_top_at": "zone-boundary point k = (0, 1, 0)", "distance_to_the_next_valence_band_of_its_spin_eV": 0.18, "distance_to_the_valence_top_of_the_other_spin_eV": 2.23}, "ground_state": {"method": "r²SCAN+U+rVV10", "program": "dft", "energy_above_hull_meV_per_atom": 71, "magnetic_order": "ferromagnetic", "kind_of_order_is_decided_in_this_method": false}, "notes_on_the_results": {"notes": ["Holes, whose edge lies at the zone-boundary point k = (0, 1, 0): 25.0 mₑ at 3° from [10−1], 230 at 2° from [101] and 1200 along b, with a harmonic mean of 67. Within the layers the mass runs from 25.0 mₑ at 3° from [10−1] to 230 at 2° from [101], with a harmonic mean of 45.3, or 33.4 with the heavier counted as 50. Their density-of-states mass, that of one band with both spins which would hold as many carriers as all their valleys do, is 15.9 mₑ. At the edge's own wavevector, the next band of its spin lies 0.24 eV lower. Among the states within 0.1 eV of the edge, that vertical distance falls to about 0.18 eV. The other spin's edge lies about 2.23 eV lower.", "HSE06 puts the conduction bottom at zone-boundary point k = (0.5, 0.5, −0.5), so the electrons' masses may differ from these.", "HSE06 puts the valence top at zone-boundary point k = (0, 0, 0.5), so the holes' masses may differ from these.", "The gap of these bands, 0.79 eV, is well under HSE06's, 2.48, so their edges may be other states than the real ones, or have other shapes.", "The remaining notes are on the crystal's structure and ground state.", "The ground state's moments on plutonium are the spins alone, without the orbital moments that spin–orbit coupling brings. The real moments on plutonium, and their order, may be quite different, or they may vanish.", "The magnetic order is undecided, since the lowest states are too close to rank with confidence."], "on_the_method": {"known_error": "We have no test on magnets or on bands as narrow as its electrons' and holes', whose masses depend strongly on the functional and the U, and whose real carriers often hop as small polarons."}}, "run_times": {"this_property": ["r²SCAN+U+rVV10 single point with band energies, 5 runs (8 atoms, 192 k-points, spin-polarised): from 28 s (bands at 320 k-points) to 1.7 min (bands at 304 k-points) on 16 vCPUs, summing to 5.4 min.", "BoltzTraP2, band interpolation and Boltzmann transport (8 atoms, 7 bands, 439 irreducible k-points): 6 s on 4 vCPUs (AMD EPYC).", "Together these used 87 vCPU-minutes."]}}